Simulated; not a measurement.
{"formula": "CdFeNpO6", "space_group": "P4_2nm", "property": "orbital make-up of the electronic states", "method": {"name": "r²SCAN+U (U = 2.5 eV on Fe and 1 eV on Np), with Löwdin's projections of the states", "program": "dft", "known_error": "We haven't tested it with a U on an f shell, and without a U another choice of orbitals often changes a share by 10 to 60% of itself, and typically moves a centre by 0.1 eV, or by 0.3 for an early metal's d and 0.7 for a metal's p."}, "notes": ["The DFT code projects the states on free atoms' orbitals, made orthogonal by Löwdin's method, and our own script averages over energy, so counts and shares are approximate.", "A shell's centre is the mean energy of the middle 80% of its filled states, over all its element's atoms, and its marks are the means around their 10% and 90% points. Its count includes its share of the bonds, so a formally empty shell has one too.", "What a shell has below the lowest energy that is counted, as in the 2s bands of N, O and F, is left out, so its count can be short.", "In our tests against measurement (in arXiv:1505.05245 and arXiv:2007.11150), r²SCAN put the d states of Zn and Cd 1.6 to 3.2 eV too high.", "Energies are from the valence-band top, and states are counted down to −12 eV, or −17 for Cd 4d. A shell may have gaps between its marks, so its centre is a mean and needn't be a level. Weight in a distant band can pull a mark far out, and the centre too.", "The U lowers the filled states of the shell that it acts on and raises the empty ones, so these figures depend on its size.", "In reality the 5f states of Np are much changed by spin–orbit coupling and by correlation, which are left out, so their figures are only a rough guide.", "The shares of the highest filled and the lowest empty state are means over any states that are degenerate with them. Those within 0.3 eV can differ, since a flatter band nearby can outweigh that state.", "The rest of the states lies in shells that aren't named, such as most elements' outer s, or in no orbital, as between the atoms. Most metals' empty p shells aren't projected on, so their neighbours' counts and shares take in part of that weight.", "The d shell of Np is wide enough to take in part of the neighbours' states, so its weight in the filled states can be too high.", "The remaining notes are on the crystal's structure and ground state.", "In our tests on oxides, the gap in r²SCAN with a U missed measured ones by 0.5 eV on average, and was about as often too wide as too narrow.", "With spin–orbit coupling a gap in r²SCAN+U is usually too narrow, so it needn't be nearer the real one than the gap without.", "r²SCAN+U can choose the wrong magnetic order, or give one to a crystal that really has none."], "caution": "The crystal's structure or ground state is in some doubt; see the notes after the results.", "structure": {"cell": {"a": 4.878, "c": 9.639}, "sites": [["Cd", "2a", 0, 0, 0], ["Fe", "2a", 0, 0, 0.3318], ["Np", "2a", 0, 0, 0.6668], ["O", "4c", 0.1789, 0.1789, 0.4997], ["O", "4c", 0.2086, 0.2086, 0.8143], ["O", "4c", 0.2086, 0.2086, 0.1817]], "relaxed_in": "r²SCAN+U (U = 2.5 eV on Fe and 1 eV on Np)", "starting_structure": "a calculated one from the Alexandria database"}, "values": {"filled_shells": {"Cd 4d": {"electrons_per_atom": 9.9, "centre_eV": -6.46, "lower_mark_eV": -6.9, "upper_mark_eV": -4.3}, "Fe 3d": {"electrons_per_atom": 5.6, "centre_eV": -5.82, "lower_mark_eV": -6.9, "upper_mark_eV": -2.0}, "Np 6d": {"electrons_per_atom": 1.7, "centre_eV": -3.76, "lower_mark_eV": -6.0, "upper_mark_eV": -2.1}, "Np 5f": {"electrons_per_atom": 3.5, "centre_eV": -2.3, "lower_mark_eV": -3.9, "upper_mark_eV": -0.8}, "O 2p": {"electrons_per_atom": 4.7, "centre_eV": -2.52, "lower_mark_eV": -5.1, "upper_mark_eV": -0.6}}, "shares_within_0.3_eV_of_the_valence_band_top_percent": {"O 2p": 76, "Fe 3d": 8, "Np 5f": 7, "Cd 4d": 4, "the rest": 5}, "shares_within_0.3_eV_of_the_conduction_band_bottom_percent": {"Np 5f": 97, "O 2p": 2}, "shares_of_the_highest_filled_state_percent": {"O 2p": 69, "Np 5f": 11, "Fe 3d": 9, "Cd 4d": 4, "the rest": 6}, "shares_of_the_lowest_empty_state_percent": {"Np 5f": 97, "O 2p": 2}}, "ground_state": {"method": "r²SCAN+U", "program": "dft", "energy_above_hull_meV_per_atom": 121, "magnetic_order": "antiferromagnetic"}, "notes_on_the_results": {"notes": ["The remaining notes are on the crystal's structure and ground state.", "The ground state's band edges weren't searched for again with spin–orbit coupling, so its gap with that may be too wide."]}, "run_times": {"this_property": ["r²SCAN+U single point with density of states (36 atoms, 48 k-points, 384-point k-mesh for the density of states, spin-polarised): 8.9 min on 16 vCPUs (Intel Xeon)."]}}